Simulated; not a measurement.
{"reaction": "[Y(C₆H₄O₂)(H₂O)₆]⁺ ⇌ [Y(C₆H₄O₂)(OH)(H₂O)₅] + H⁺", "what": "Loss of a proton from Y(III) with 1 × catecholate, at a net charge of +1", "ligand": {"name": "catecholate", "as_a_neutral_molecule": "C₆H₆O₂", "SMILES_without_its_movable_protons,_and_with_its_donors_numbered": "[O-:1]c1ccccc1[O-:2]"}, "about": "An equilibrium in water at 25 °C and infinite dilution, of the sort that decides what wet etches, cleans and polishes dissolve and keep in solution. A complex here has one central atom, and is given in its lowest form found, with whatever number of bound waters that has. Ions and ligands are crossed to fill series, so many of these species would really precipitate, polymerise or react further, or form too slowly to be seen, and none of that is considered.", "series": ["Loss of a proton from M(III) with 1 × catecholate, at a net charge of +1", "Loss of a proton from Y(III) with 1 × L, at a net charge of +1", "Loss of a proton from Y(III) with n × catecholate, at a net charge of +3 − 2n", "Loss of a proton from Y(III) with 1 × catecholate, at a net charge of q"], "method": {"solvent": "There are two models of the water, both inside a continuum. The fuller one gives each solute 12 explicit outer waters, beyond any that are bound to its centre. The other has no outer waters. The continuum has no hydrogen bonds, and hydrates small or highly charged ions too weakly, so without outer waters a reaction that neutralises charge is often too favourable by many powers of ten.", "structures": "The learned potential OrbMol-v2, with a cheap continuum and corrections from DFT, searched the number of bound waters, the donors, the protons' places, the shape and the conformation. The lowest forms were then relaxed in B3LYP-D4 by PySCF, in C-PCM water with SMD's radii, with def2-SVP on H to F, def2-TZVP on heavier atoms (less the main groups' f functions), and diffuse functions on N, chalcogens and halogens. They were ranked by their free energy in ωB97M-V, the main method, less 8 kJ/mol for each bound water, which is our estimate of its gain from outer waters. The lowest was given outer waters, as were any close second and any likely form with one or two more bound waters, which may last only among outer ones. The lowest of those was then taken, by that method and the potential's vibrations, or by DFT's own where those were in doubt. It's used in every method. The model with no outer waters uses the form from which that cluster was begun, which needn't be its own lowest. Except under its clusters, a species is described below as it is with no outer waters.", "outer_waters": "The learned potential searched about 250 arrangements of the outer waters on that form, and B3LYP-D4 relaxed the whole of the likeliest cluster in which the solute keeps its protons and ligands. Its vibrations are from one-sided differences of DFT's forces, less the potential's estimate of their anharmonic error. A solute X has the chemical potential of X(H₂O)₁₂, less that of (H₂O)₁₂ at a twelfth of the liquid's concentration. One minimum so stands for the liquid's many arrangements. Bound waters may come off as it relaxes, which leaves more than 12 outer ones, and those further ones are subtracted at water's own chemical potential. The solute's conformation isn't searched again among the waters, so it may keep an inner hydrogen bond that they would really open. A free ligand, or an ion with only water's ligands, usually has the mean of two or three independent searches. Any CCSD(T) value with outer waters is ωB97M-V's, plus what CCSD(T) changes in the reaction without them, in which each proton is for this counted as H₃O⁺ less H₂O. There is none if a species has another form among the waters.", "free_energies": "All methods share the terms for nuclear motion: a rigid rotor with B3LYP-D4's unscaled harmonic vibrations, from differences of its forces, with Grimme's free-rotor entropy for modes under about 100 cm⁻¹. Small imaginary wavenumbers, which waters' nearly free turns often give, count as real. The terms include the spin's multiplicity and the symmetry number, which for a complex and its clusters is that of its donors on the nearest ideal polyhedron, halved if it's chiral and its ligand isn't. A linear complex has the whole molecule's, if that is larger. Other forms, conformers and orbital degeneracy aren't counted. Solutes are at 1 mol/L, and water is the pure liquid.", "energies": "Final energies are single points by PySCF, in the def2-TZVPD basis with density fitting, in SMD's continuum of water at 25 °C, with SMD18's radii for Br and I and at least 2 Å for each metal. Elements past Kr have def2's scalar-relativistic core potentials, and there is no other relativity, no spin–orbit coupling and no counterpoise correction. The second continuum is C-PCM, with 1.2 times the van der Waals radii (1.32 Å for H, and at least 2.4 Å for metals) and no surface tensions. The values in a vacuum are on the same structures. There most ions with two or more negative charges don't bind their last electrons, which only the basis holds in.", "water": "With outer waters, a water molecule's chemical potential is the step from (H₂O)₁₂ to (H₂O)₁₃, by the means of about 16 searches of each. Without them, it's that of one molecule in the continuum, at 55.34 mol/L.", "protons": "With outer waters, the proton's chemical potential is calculated, as the step from (H₂O)₁₂ to H⁺(H₂O)₁₂. Without them it isn't calculated: its hydration free energy is −1112.5 kJ/mol, which Tissandier and colleagues derived from measurements (as given by Kelly, Cramer and Truhlar, J. Phys. Chem. B 111, 408).", "properties": "Charges, spins and Wiberg's bond orders are of ωB97M-V's orbitals in SMD, in intrinsic atomic orbitals that are built on the free atoms' Hartree–Fock orbitals. The frontier levels are that calculation's too, where the lowest empty one is often a diffuse state, and the dipole is about the centre of mass.", "tests": "Of 464 species that were searched again with twice the starts, 13 came out over 14 kJ/mol lower with outer waters, which is 2.5 powers of ten in a constant, and 13 as much higher. The largest fall was 25 kJ/mol. Of 925 searches of outer waters on ions that had several, 1 ended over 25 kJ/mol above their middle one, or the lower of two. Such a stray is left out, but wouldn't be noticed in a complex with a ligand, which nearly always has only one. In 189 reactions with no outer waters, ωB97M-V/def2-QZVPPD was 2.9 kJ/mol from the main method on average (4.2% of their free energies' mean size). In 189 reactions with no outer waters, ωB97M-V by Psi4 was 0.9 kJ/mol from the main method on average (1.3% of their free energies' mean size).", "runs": "The runs below include those on rival forms, whose warnings needn't apply to the forms that are used."}, "results": [{"model": "with 12 outer waters", "equation": "[Y(C₆H₄O₂)(H₂O)₆]⁺ ⇌ [Y(C₆H₄O₂)(OH)(H₂O)₅] + H⁺", "known_error": "Against 183 pKa values of complexes and oxoacids that were measured, or follow from measured constants, ωB97M-V's values with 12 outer waters were 1.6 powers of ten off on average (26% of their mean size), with a mean error of −0.3. The other methods' average misses were: PBE0-D3(BJ) 2.2, r²SCAN-D4 2.6, CCSD(T) 2.1 (on 81). Between like-charged cases that differ only in the ion or the ligand, the 1548 changes were off by 55% of their measured mean size, and 90% of the 1221 of a power of ten or more had the right sign. Within one oxidation state, the 563 changes were off by 80% of their measured mean size, and 85% of the 362 of a power of ten or more had the right sign. The check of ωB97M-V, whose marks were 2 powers of ten, 50% and 85%, was missed. For the 50 with this case's charges, the mean error was −0.1, with a standard deviation of 2.5. Too few have this ion or this ligand to give an error for those.", "scatter": "Independent searches of one solute's outer waters scatter by about 6 kJ/mol, which here is a standard deviation of about 1.4 in the value.", "pKa": {"ωB97M-V": 11.0, "PBE0-D3(BJ)": 10.5, "r²SCAN-D4": 8.6}, "agreement": "The 3 methods agree in sign, and span 2.4, or 22% of ωB97M-V's value. They share the structures and the model of the water, whose errors aren't in that spread."}, {"model": "with no outer waters", "equation": "[Y(C₆H₄O₂)(H₂O)₇]⁺ ⇌ [Y(C₆H₄O₂)(OH)(H₂O)₅] + H₂O + H⁺", "known_error": "Against 184 pKa values of complexes and oxoacids that were measured, or follow from measured constants, ωB97M-V's values with no outer waters were 3.7 powers of ten off on average (61% of their mean size), with a mean error of −1.6. The other methods' average misses were: PBE0-D3(BJ) 3.7, r²SCAN-D4 3.6, LC-ωPBE-D3(BJ) 3.8, CCSD(T) 4.3 (on 98). Between like-charged cases that differ only in the ion or the ligand, the 1583 changes were off by 91% of their measured mean size, and 87% of the 1256 of a power of ten or more had the right sign. Within one oxidation state, the 564 changes were off by 118% of their measured mean size, and 85% of the 363 of a power of ten or more had the right sign. The check of ωB97M-V, whose marks were 2 powers of ten, 50% and 85%, was missed. For the 50 with this case's charges, the mean error was −2.6, with a standard deviation of 3.1. Too few have this ion or this ligand to give an error for those.", "pKa": {"ωB97M-V": 7.3, "PBE0-D3(BJ)": 8.9, "r²SCAN-D4": 8.6, "LC-ωPBE-D3(BJ)": 9.2}, "agreement": "The 4 methods agree in sign, and span 1.9, or 26% of ωB97M-V's value. They share the structures and the model of the water, whose errors aren't in that spread.", "in_another_continuum": {"ωB97M-V in C-PCM": 7.2}}], "free_energy's_parts_kJ_per_mol": {"ωB97M-V energy in a vacuum": 1088.8, "ωB97M-V SMD solvation": 153.9, "the protons' cited hydration": -1112.5, "B3LYP-D4 nuclear motion, with spin and symmetry": -88.3, "total with no outer waters": 41.9, "ωB97M-V change to the model with outer waters": 21.0, "total with 12 outer waters": 62.9}, "species": [{"species": "[Y(C₆H₄O₂)(H₂O)₇]⁺", "spin": "singlet", "coordination_number": 9, "shape": "capped square antiprismatic", "bonds_to_the_centre": [{"donor": "phenolic O of C₆H₄O₂", "B3LYP-D4_lengths_Å": [2.292, 2.298], "ωB97M-V_bond_orders": [0.44, 0.44]}, {"donor": "H₂O", "B3LYP-D4_lengths_Å": [2.452, 2.46, 2.463, 2.465, 2.53, 2.534, 2.584], "ωB97M-V_bond_orders": [0.28, 0.28, 0.28, 0.28, 0.25, 0.23, 0.21]}], "ωB97M-V_charges_e": {"Y": 1.39, "C₆H₄O₂": -1.34, "H₂O, on average": 0.14}, "most_positive_proton": {"on": "O", "ωB97M-V_charge_e": 0.429, "B3LYP-D4_bond_length_Å": 0.97}, "ωB97M-V_levels_eV": {"highest filled": -7.245, "lowest empty": 0.435}, "ωB97M-V_dipole_D": 21.03, "ωB97M-V_SMD_solvation_energy_kJ_per_mol": -406.2, "B3LYP-D4_zero_point_energy_kJ_per_mol": 670.0, "symmetry_number": 1, "searched": {"relaxations by the learned potential": 176, "constitutions ranked by DFT": 30, "forms that DFT began to relax": 9}, "other_forms": [{"form": "[Y(C₆H₄O₂)(H₂O)₆]⁺", "spin": "singlet", "shape": "dodecahedral", "donors": {"phenolic O of C₆H₄O₂": 2, "H₂O": 6}, "free_energy_above_it_with_no_outer_waters_kJ_per_mol": {"ωB97M-V": -19.9, "PBE0-D3(BJ)": -22.6, "r²SCAN-D4": -17.1, "LC-ωPBE-D3(BJ)": -24.8}}, {"form": "[Y(C₆H₄O₂)(H₂O)₅]⁺", "spin": "singlet", "shape": "pentagonal bipyramidal", "donors": {"phenolic O of C₆H₄O₂": 2, "H₂O": 5}, "free_energy_above_it_with_no_outer_waters_kJ_per_mol": {"ωB97M-V": -13.4, "PBE0-D3(BJ)": -21.1, "r²SCAN-D4": -8.1, "LC-ωPBE-D3(BJ)": -24.5}}], "B3LYP-D4_harmonic_wavenumbers_cm⁻¹": "27 40 61 66 74 85 93 104 106 114 124 130 136 137 148 151 164 169 173 179 191 198 207 213 229 236 248 264 265 270 314 319 337 339 347 355 364 370 412 442 452 455 466 473 476 481 514 533 584 596 612 624 693 754 766 809 867 878 936 976 1042 1105 1141 1228 1287 1289 1357 1469 1514 1551 1557 1562 1564 1570 1573 1582 1610 1618 3156 3160 3171 3184 3466 3543 3752 3753 3755 3760 3763 3798 3811 3830 3833 3834 3839 3842", "B3LYP-D4_atoms_Å": "Y 0.000 0.000 0.000; O 0.737 -1.898 1.065; C 2.056 -2.013 1.266; C 2.661 -3.154 1.814; C 4.053 -3.210 2.003; C 4.851 -2.121 1.644; C 4.261 -0.970 1.094; C 2.875 -0.897 0.899; O 2.253 0.172 0.380; H 2.026 -4.001 2.092; H 4.505 -4.109 2.431; H 5.934 -2.159 1.788; H 4.876 -0.110 0.810; O -1.797 -1.667 -0.016; O 0.751 2.000 1.454; O -0.797 -0.212 2.395; O 0.863 -1.420 -1.814; O -1.467 0.197 -2.052; O 0.842 1.701 -1.570; O -1.873 1.574 0.294; H -1.614 -2.356 0.644; H -2.703 -1.368 0.161; H 1.649 1.630 1.288; H 0.733 2.858 1.003; H -0.234 -1.014 2.445; H -0.347 0.459 2.932; H 1.724 -1.830 -1.633; H 0.957 -0.999 -2.683; H -1.024 0.592 -2.819; H -1.814 -0.652 -2.368; H 0.368 2.546 -1.618; H 1.759 1.932 -1.348; H -2.261 1.637 1.181; H -2.611 1.390 -0.308", "forms_compared_with_outer_waters": {"about": "Each is from its own search, and as DFT left it. Their free energies are by ωB97M-V and the learned potential's vibrations, and are unsure by about 10 kJ/mol. ", "forms": [{"form": "[Y(C₆H₄O₂)(H₂O)₆]⁺", "spin": "singlet", "shape": "square antiprismatic", "donors": {"phenolic O of C₆H₄O₂": 2, "H₂O": 6}, "free_energy_kJ_per_mol": 0}, {"form": "[Y(C₆H₄O₂)(H₂O)₆]⁺", "spin": "singlet", "shape": "dodecahedral", "donors": {"phenolic O of C₆H₄O₂": 2, "H₂O": 6}, "free_energy_kJ_per_mol": 2}]}, "its_clusters_with_outer_waters": [{"its_form_in_this_cluster": {"form": "[Y(C₆H₄O₂)(H₂O)₆]⁺", "spin": "singlet", "shape": "square antiprismatic", "donors": {"phenolic O of C₆H₄O₂": 2, "H₂O": 6}}, "hydrogen_bonds_given_to_the_outer_waters": 11, "hydrogen_bonds_taken_from_them": 6, "ωB97M-V_charge_on_them_e": 0.26, "B3LYP-D4_bonds_to_the_centre_Å": {"phenolic O of C₆H₄O₂": [2.31, 2.321], "H₂O": [2.4, 2.417, 2.434, 2.451, 2.47, 2.482]}, "ωB97M-V_chemical_potential_less_that_with_no_outer_waters_kJ_per_mol": -55.6}], "the_first_cluster's_B3LYP-D4_atoms_Å": "Y 0.000 0.000 0.000; O 1.250 -1.798 0.770; C 2.439 -1.519 1.335; C 3.301 -2.508 1.827; C 4.525 -2.159 2.420; C 4.891 -0.815 2.527; C 4.037 0.186 2.035; C 2.814 -0.149 1.439; O 1.979 0.766 0.913; H 3.002 -3.556 1.738; H 5.187 -2.943 2.798; H 5.842 -0.536 2.988; H 4.315 1.242 2.104; O -1.581 -1.799 0.325; O 1.631 3.159 2.105; O -0.550 -0.022 2.388; O 1.454 -0.619 -1.850; O -1.349 -0.316 -2.045; O 0.499 2.112 -1.205; O -1.854 1.486 0.339; H -1.381 -2.327 1.127; H -2.555 -1.621 0.348; H 1.813 2.281 1.674; H 1.086 3.647 1.448; H -0.377 -0.862 2.844; H -0.330 0.708 3.014; H 2.438 -0.631 -1.733; H 1.297 -0.169 -2.693; H -1.032 0.263 -2.782; H -1.234 -1.255 -2.355; H 0.215 2.937 -0.735; H 1.472 2.213 -1.303; H -2.160 1.836 1.209; H -2.645 1.385 -0.230; O -3.797 0.658 -1.445; H -2.989 0.246 -1.843; H -4.289 1.071 -2.170; O 1.032 -3.730 -1.055; H 0.791 -4.539 -0.580; H 1.145 -3.035 -0.346; O -0.343 -2.912 2.541; H 0.370 -2.636 1.897; H -0.160 -3.833 2.777; O -2.403 5.005 1.255; H -2.554 4.205 1.813; H -3.121 4.998 0.603; O -2.539 2.686 2.706; H -3.284 2.394 3.252; H -1.724 2.562 3.255; O 4.169 -0.465 -1.563; H 4.372 -0.851 -0.696; H 4.077 0.499 -1.382; O -0.894 -2.867 -2.807; H -1.671 -3.435 -2.700; H -0.227 -3.215 -2.160; O -0.129 2.227 3.856; H 0.574 2.655 3.283; H 0.164 2.304 4.776; O -4.275 -1.343 0.346; H -4.555 -0.967 1.194; H -4.289 -0.588 -0.288; O -0.300 1.526 -3.752; H -0.025 1.947 -2.903; H -0.930 2.140 -4.158; O 0.007 4.396 0.178; H -0.887 4.650 0.529; H 0.365 5.194 -0.239; O 3.274 2.077 -0.961; H 3.753 2.855 -0.639; H 2.860 1.650 -0.154"}, {"species": "[Y(C₆H₄O₂)(OH)(H₂O)₅]", "spin": "singlet", "coordination_number": 8, "shape": "dodecahedral", "bonds_to_the_centre": [{"donor": "phenolic O of C₆H₄O₂", "B3LYP-D4_lengths_Å": [2.25, 2.271], "ωB97M-V_bond_orders": [0.5, 0.47]}, {"donor": "OH", "B3LYP-D4_lengths_Å": [2.245], "ωB97M-V_bond_orders": [0.54]}, {"donor": "H₂O", "B3LYP-D4_lengths_Å": [2.476, 2.478, 2.493, 2.504, 2.637], "ωB97M-V_bond_orders": [0.27, 0.27, 0.25, 0.24, 0.19]}], "ωB97M-V_charges_e": {"Y": 1.35, "C₆H₄O₂": -1.37, "OH": -0.59, "H₂O, on average": 0.12}, "most_positive_proton": {"on": "O", "ωB97M-V_charge_e": 0.429, "B3LYP-D4_bond_length_Å": 0.97}, "ωB97M-V_levels_eV": {"highest filled": -7.131, "lowest empty": 0.528}, "ωB97M-V_dipole_D": 15.72, "ωB97M-V_SMD_solvation_energy_kJ_per_mol": -221.5, "B3LYP-D4_zero_point_energy_kJ_per_mol": 569.5, "symmetry_number": 0.5, "searched": {"relaxations by the learned potential": 176, "constitutions ranked by DFT": 31, "forms that DFT began to relax": 9}, "other_forms": [{"form": "[Y(C₆H₄O₂)(OH)(H₂O)₄]", "spin": "singlet", "shape": "pentagonal bipyramidal", "donors": {"phenolic O of C₆H₄O₂": 2, "OH": 1, "H₂O": 4}, "free_energy_above_it_with_no_outer_waters_kJ_per_mol": {"ωB97M-V": -15.6, "PBE0-D3(BJ)": -17.7, "r²SCAN-D4": -11.1, "LC-ωPBE-D3(BJ)": -20.2}}, {"form": "[Y(C₆H₄O₂)(OH)(H₂O)₃]", "spin": "singlet", "shape": "octahedral", "donors": {"phenolic O of C₆H₄O₂": 2, "OH": 1, "H₂O": 3}, "free_energy_above_it_with_no_outer_waters_kJ_per_mol": {"ωB97M-V": 2.4, "PBE0-D3(BJ)": -3.4, "r²SCAN-D4": 10.1, "LC-ωPBE-D3(BJ)": -7.9}}], "B3LYP-D4_harmonic_wavenumbers_cm⁻¹": "24 47 50 54 60 71 86 101 104 106 121 124 133 136 143 159 168 194 197 204 212 221 239 252 256 266 290 298 317 344 351 378 400 407 426 433 446 461 472 478 492 535 586 598 614 752 760 805 836 862 874 931 973 1040 1103 1140 1227 1284 1286 1358 1467 1514 1563 1567 1571 1578 1580 1608 1613 3153 3157 3168 3182 3231 3713 3760 3760 3762 3809 3818 3835 3837 3839 3839", "B3LYP-D4_atoms_Å": "Y 0.000 0.000 0.000; O -1.036 -2.021 0.025; C -2.353 -2.022 0.259; C -3.140 -3.182 0.297; C -4.522 -3.108 0.552; C -5.126 -1.868 0.770; C -4.352 -0.693 0.734; C -2.974 -0.747 0.480; O -2.184 0.331 0.427; H -2.657 -4.149 0.125; H -5.118 -4.025 0.577; H -6.200 -1.804 0.969; H -4.816 0.284 0.903; O 0.809 -0.342 2.066; O -0.310 -0.436 -2.418; O 1.591 -1.847 -0.575; O 0.099 2.079 1.618; O 2.211 0.999 -0.506; O -0.371 2.111 -1.274; H 2.966 0.645 -0.010; H 0.354 1.305 2.191; H 0.225 0.069 -3.051; H 2.317 -1.956 0.058; H 0.503 -1.090 2.595; H -1.231 2.152 -1.721; H -0.791 2.332 1.907; H -0.225 -1.362 -2.692; H 0.990 -2.594 -0.407; H 2.274 1.962 -0.415; H -0.370 2.862 -0.659", "forms_compared_with_outer_waters": {"about": "Each is from its own search, and as DFT left it. Their free energies are by ωB97M-V and the learned potential's vibrations, and are unsure by about 10 kJ/mol. ", "forms": [{"form": "[Y(C₆H₄O₂)(OH)(H₂O)₅]", "spin": "singlet", "shape": "dodecahedral", "donors": {"phenolic O of C₆H₄O₂": 2, "OH": 1, "H₂O": 5}, "free_energy_kJ_per_mol": 0}, {"form": "[Y(C₆H₄O₂)(OH)(H₂O)₄]", "spin": "singlet", "shape": "pentagonal bipyramidal", "donors": {"phenolic O of C₆H₄O₂": 2, "OH": 1, "H₂O": 4}, "free_energy_kJ_per_mol": 6}, {"form": "[Y(C₆H₄O₂)(OH)(H₂O)₅]", "spin": "singlet", "shape": "square antiprismatic", "donors": {"phenolic O of C₆H₄O₂": 2, "OH": 1, "H₂O": 5}, "free_energy_kJ_per_mol": 8}]}, "its_clusters_with_outer_waters": [{"hydrogen_bonds_given_to_the_outer_waters": 10, "hydrogen_bonds_taken_from_them": 8, "ωB97M-V_charge_on_them_e": -0.08, "B3LYP-D4_bonds_to_the_centre_Å": {"phenolic O of C₆H₄O₂": [2.341, 2.348], "OH": [2.286], "H₂O": [2.434, 2.468, 2.489, 2.509, 2.533]}, "ωB97M-V_chemical_potential_less_that_with_no_outer_waters_kJ_per_mol": -50.7}], "the_first_cluster's_B3LYP-D4_atoms_Å": "Y 0.000 0.000 0.000; O -1.197 -1.966 0.423; C -2.439 -1.846 0.918; C -3.235 -2.948 1.263; C -4.519 -2.764 1.801; C -5.015 -1.473 1.999; C -4.233 -0.360 1.646; C -2.953 -0.529 1.099; O -2.187 0.498 0.696; H -2.834 -3.953 1.108; H -5.125 -3.635 2.067; H -6.011 -1.322 2.422; H -4.615 0.655 1.783; O 0.285 -0.089 2.266; O 1.240 0.903 -1.985; O 1.520 -1.908 -0.494; O 0.488 2.423 3.087; O 2.409 0.537 0.569; O -0.251 2.414 -0.183; H 2.685 -0.095 1.255; H 0.436 1.455 2.812; H 1.799 1.681 -1.751; H 1.936 -2.150 0.357; H -0.496 -0.439 2.717; H -0.690 2.580 -1.049; H -0.375 2.778 2.798; H 1.848 0.248 -2.388; H 0.986 -2.687 -0.786; H 2.541 1.435 0.952; H -0.862 2.766 0.500; O -1.242 -0.333 -2.106; H -2.176 -0.654 -2.060; H -0.769 -0.952 -2.722; O -1.584 2.355 -2.607; H -1.255 2.712 -3.445; H -1.395 1.386 -2.626; O 2.508 3.135 1.479; H 1.744 2.972 2.104; H 3.253 3.416 2.032; O -0.367 -3.729 -1.351; H -0.844 -3.143 -0.695; H -0.171 -4.560 -0.864; O -3.863 1.705 -1.071; H -3.232 1.351 -0.390; H -3.265 2.109 -1.730; O 0.076 -2.191 -3.612; H 1.018 -1.933 -3.543; H -0.039 -2.868 -2.907; O -3.930 -0.916 -2.000; H -4.065 0.016 -1.699; H -4.049 -1.446 -1.196; O -2.056 2.824 1.896; H -2.252 1.913 1.520; H -2.843 3.363 1.736; O 2.746 3.142 -1.313; H 2.629 3.248 -0.343; H 2.336 3.929 -1.702; O 0.116 -3.670 2.091; H 0.955 -3.192 2.262; H -0.372 -3.049 1.488; O 0.242 -5.803 0.419; H 0.281 -5.075 1.096; H 1.153 -6.123 0.338; O 2.226 -1.807 2.302; H 2.754 -1.798 3.114; H 1.469 -1.137 2.426; O 2.664 -1.305 -2.886; H 2.521 -1.630 -1.967; H 3.602 -1.434 -3.087"}], "run_times": ["a search by a learned potential (OrbMol-v2, with a cheap continuum), with single points and forces by B3LYP-D4 in C-PCM water in PySCF, 2 runs (36 to 37 atoms): 1,801 to 2,154 s each on 8 vCPUs (AMD EPYC).", "relaxation of the likeliest forms by B3LYP-D4 in C-PCM water, in PySCF, 2 runs (36 to 37 atoms): 1,551 to 3,885 s each on 16 vCPUs (AMD EPYC, Intel Xeon).", "a search by a learned potential (OrbMol-v2, with a cheap continuum), with single points by B3LYP-D4 in C-PCM water in PySCF (3 atoms): 18 s on 8 vCPUs (AMD EPYC).", "relaxation of the likeliest forms by B3LYP-D4 in C-PCM water, in PySCF (3 atoms): 17 s on 4 vCPUs (AMD EPYC).", "vibrations by B3LYP-D4 in C-PCM water, in PySCF (3 atoms): 5 s on 4 vCPUs (AMD EPYC).", "def2-TZVPD single points in PySCF, in four functionals in SMD water, and in ωB97M-V also in C-PCM and a vacuum, 3 runs (3 to 25 atoms): 11 to 1,369 s each on 4 vCPUs (AMD EPYC, Intel Xeon).", "def2-TZVPD single points in PySCF, in four functionals in SMD water, and in ωB97M-V also in C-PCM and a vacuum, 6 runs (27 to 34 atoms): 724 to 1,690 s each on 8 vCPUs (AMD EPYC, Intel Xeon).", "vibrations by B3LYP-D4 in C-PCM water, in PySCF, 5 runs (24 to 31 atoms): 778 to 2,017 s each on 16 vCPUs (AMD EPYC, Intel Xeon).", "vibrations by B3LYP-D4 in C-PCM water, in PySCF (34 atoms): 1,196 s on 32 vCPUs (AMD EPYC).", "a search of outer waters by a learned potential (OrbMol-v2, with a cheap continuum), 5 runs (63 to 70 atoms): 1,050 to 2,207 s each on 32 vCPUs (AMD EPYC, Intel Xeon).", "relaxation with outer waters by B3LYP-D4 in C-PCM water, in PySCF, 5 runs (63 to 70 atoms): 908 to 1,643 s each on 32 vCPUs (AMD EPYC, Intel Xeon).", "def2-TZVPD single points in PySCF, in three functionals in SMD water, 3 runs (63 to 67 atoms): 1,594 to 1,985 s each on 32 vCPUs (AMD EPYC, Intel Xeon).", "def2-TZVPD single points in PySCF, in three functionals in SMD water, 2 runs (69 to 70 atoms): 1,145 to 1,214 s each on 60 vCPUs (Intel Xeon).", "vibrations with outer waters by B3LYP-D4 in C-PCM water, in PySCF, 10 runs (69 to 70 atoms): 3,046 to 7,366 s each on 32 vCPUs (AMD EPYC, Intel Xeon).", "a search for forms with more bound waters by a learned potential (OrbMol-v2, with a cheap continuum), with single points by B3LYP-D4 in C-PCM water in PySCF (33 atoms): 154 s on 8 vCPUs (AMD EPYC)."]}